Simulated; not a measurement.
{"formula": "CuGaS2", "space_group": "I-42d", "property": "the band gap in LAK, TASK, mTASK or HLE17, semilocal stand-ins for a hybrid", "method": {"name": "a meta-GGA made for gaps, starting from the crystal as relaxed in r²SCAN", "program": "VASP 6.6.1", "settings": {"functional": "LAK"}, "run_in": "LAK", "in_general": "Each meta-GGA is self-consistent on the ground state's structure and magnetic order, without spin–orbit coupling. In our tests against measured gaps, mean errors for s–p semiconductors and wide-gap insulators were: TASK +0.1 and −0.5 eV, mTASK +0.4 and +0.5, LAK −0.2 and −2.4, HLE17 −0.3 and −1.7, and r²SCAN −0.6 and −2.5. All were low for oxides with empty d shells, and TASK averaged −0.7 in oxides and fluorides. VASP gives the levels, and our own scripts find the band edges. Any check in GPAW calls Libxc through a wrapper of our own for LAK and HLE17, and makes some of its PAW files afresh."}, "values": {"band_gap_in_LAK_in_eV": 1.58, "excess_of_the_least_direct_gap_over_the_band_gap_in_LAK_in_eV": 0}, "structure": {"cell": {"a": 5.319, "c": 10.513}, "sites": [["Cu", "4a", 0, 0, 0], ["Ga", "4b", 0, 0, 0.5], ["S", "8d", 0.2501, 0.25, 0.125]], "relaxed_in": "r²SCAN", "starting_structure": "a measured one from the Crystallography Open Database"}, "notes_on_the_results": {"notes": ["Band gap in LAK, by VASP, on the structure that r²SCAN gave: 1.58 eV, direct, at Γ.", "Band gap in r²SCAN itself, by our DFT code in the ground state: 1.25 eV, direct, at Γ."]}, "run_times": {"this_calculation": ["VASP, LAK ground state and band-edge search (8 atoms, 75 k-points): 2.2 min on 16 vCPUs (AMD EPYC)."]}}